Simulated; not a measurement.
{"formula": "Zn2(BO3)(OH)·H2O", "space_group": "P1", "property": "orbital make-up of the electronic states", "method": {"name": "r²SCAN+rVV10, with Löwdin's projections of the states", "program": "our DFT code", "known_error": "In our tests on 61 crystals, our DFT code and VASP agreed within 0.05 eV on a centre and 1 point on a share nine times in ten, but another choice of orbitals often changes a share by 10 to 60% of itself, and typically moves a centre by 0.1 eV, or by 0.3 for an early metal's d and 0.7 for a metal's p."}, "notes": ["Our DFT code projects the states on free atoms' orbitals, made orthogonal by Löwdin's method, and our own script averages over energy, so counts and shares are approximate.", "A shell's centre is the mean energy of the middle 80% of its filled states, over all its element's atoms, and its marks are the means around their 10% and 90% points. Its count includes its share of the bonds, so a formally empty shell has one too.", "What a shell has below the lowest energy that is counted, as in the 2s bands of N, O and F, is left out, so its count can be short.", "In our tests against measurement (in arXiv:1505.05245 and arXiv:2007.11150), r²SCAN put the d states of Zn and Cd 1.6 to 3.2 eV too high.", "Energies are from the valence-band top, and states are counted down to −12 eV, or −17 for Zn 3d. A shell may have gaps between its marks, so its centre is a mean and needn't be a level. Weight in a distant band can pull a mark far out, and the centre too.", "The shares of the highest filled and the lowest empty state are means over any states that are degenerate with them. Those within 0.3 eV can differ, since a flatter band nearby can outweigh that state.", "The remaining notes are on the crystal's structure and ground state.", "The gap in r²SCAN+rVV10 is typically 20 to 30% too narrow, by our tests."], "caution": "Some of these results are doubtful; see the notes after them.", "values": {"filled_shells": {"Zn 3d": {"electrons_per_atom": 9.9, "centre_eV": -3.93, "lower_mark_eV": -5.5, "upper_mark_eV": -1.7}, "H 1s": {"electrons_per_atom": 0.3, "centre_eV": -6.62, "lower_mark_eV": -7.9, "upper_mark_eV": -3.2}, "B 2p": {"electrons_per_atom": 1.0, "centre_eV": -4.61, "lower_mark_eV": -6.4, "upper_mark_eV": -2.2}, "O 2p": {"electrons_per_atom": 5.2, "centre_eV": -3.26, "lower_mark_eV": -6.9, "upper_mark_eV": -0.6}}, "shares_within_0.3_eV_of_the_valence_band_top_percent": {"O 2p": 79, "Zn 3d": 18, "the rest": 2}, "shares_within_0.3_eV_of_the_conduction_band_bottom_percent": {"H 1s": 20, "O 2p": 4, "the rest": 76}, "shares_of_the_highest_filled_state_percent": {"O 2p": 80, "Zn 3d": 18, "the rest": 2}, "shares_of_the_lowest_empty_state_percent": {"H 1s": 20, "O 2p": 2, "the rest": 78}}, "structure": {"cell": {"a": 4.871, "b": 4.969, "c": 5.8, "alpha": 88.73, "beta": 91.39, "gamma": 119.29}, "sites": [["Zn", "1a", 0, 0, 0], ["Zn", "1a", 0.3373, 0.6764, 0.7588], ["H", "1a", 0.0941, 0.8521, 0.3907], ["H", "1a", 0.267, 0.5096, 0.3656], ["H", "1a", 0.7525, 0.8545, 0.388], ["B", "1a", 0.6658, 0.3424, 0.8916], ["O", "1a", 0.3686, 0.7141, 0.4304], ["O", "1a", 0.3891, 0.3494, 0.9089], ["O", "1a", 0.6633, 0.0664, 0.8871], ["O", "1a", 0.9423, 0.6166, 0.879], ["O", "1a", 0.9806, 0.9649, 0.3415]], "relaxed_in": "r²SCAN+rVV10", "starting_structure": "a calculated one from the Open Quantum Materials Database"}, "ground_state": {"method": "r²SCAN+rVV10", "program": "our DFT code", "energy_above_hull_meV_per_atom": 37, "magnetic_order": "none"}, "notes_on_the_results": {"notes": ["The rest of the states lies in shells that aren't named, such as most elements' outer s, or in no orbital, as between the atoms. At the conduction-band bottom it is so large that the named shells are a poor description. Most metals' empty p shells aren't projected on, so their neighbours' counts and shares take in part of that weight."]}, "run_times": {"this_property": ["Our DFT code, r²SCAN+rVV10 single point with density of states (11 atoms, 180 k-points, 1,690-point k-mesh for the density of states): 64 s on 16 vCPUs (Intel Xeon)."]}}